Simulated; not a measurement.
{"formula": "CuRh2Se4", "space_group": "C2/m", "property": "electric field gradients and quadrupole couplings", "method": {"name": "r²SCAN", "program": "dft", "known_error": "In our tests on 74 crystals, 83 quadrupole couplings of various elements lay typically 10% from the measured ones, and within 25% four times in five, though small ones can be far off."}, "notes": ["The gradients are for atoms at rest. Vzz is the tensor's principal value of largest size. A coupling is the size of eQVzz/h, for the isotope's tabulated quadrupole moment Q (Stone, IAEA, INDC(NDS)-0833, 2021). A site's number counts its element's sites in the structure's order."], "caution": "Some of these results are doubtful; see the notes after them.", "values": {"sites": {"Cu": {"Vzz_1e21_V_per_m2": -3.11, "asymmetry": 0.47, "Vzz_axis": "at 73° to its shortest bond (to Se)", "isotope": "63Cu", "quadrupole_coupling_size_MHz": 16.5, "highest_NQR_line_MHz": 8.57}, "Rh": {"Vzz_1e21_V_per_m2": 3.02, "asymmetry": 0.21}, "Se1": {"Vzz_1e21_V_per_m2": 7.1, "asymmetry": 0.42}, "Se2": {"Vzz_1e21_V_per_m2": -6.24, "asymmetry": 0.33}}}, "structure": {"cell": {"a": 12.616, "b": 3.766, "c": 6.447, "beta": 121.34}, "sites": [["Cu", "2a", 0, 0, 0], ["Rh", "4i", 0.2554, 0, 0.2643], ["Se", "4i", 0.1295, 0, 0.463], ["Se", "4i", 0.3667, 0, 0.0343]], "relaxed_in": "r²SCAN", "starting_structure": "a calculated one from the Alexandria database"}, "ground_state": {"method": "r²SCAN", "program": "dft", "energy_above_hull_meV_per_atom": 83, "magnetic_order": "none"}, "notes_on_the_results": {"notes": ["By Löwdin's projections, Cu's d orbitals hold 9.72 electrons, and dxy + dx²−y² − (dxz + dyz)/2 − dz² is −0.04, with z along the axis of Vzz. These counts move charge from anions to cations, so they compare only between sites with like neighbours, and to about 0.03 electron. A positive imbalance makes Vzz more positive, but uneven p orbitals, which aren't counted, often outweigh it.", "At Rh, Se1 and Se2, a coarser mesh of k-points may change the gradient by up to a quarter, or by 0.04 × 10²¹ V/m² where it is small.", "The remaining notes are on the crystal's structure and ground state.", "The crystal lies 83 meV per atom above another structure of this formula, one from the Materials Project in space group Fd-3m."]}, "run_times": {"this_property": ["r²SCAN single point with electric field gradients, 2 runs (7 atoms): 11 s (1,536 k-points) and 33 s (3,072 k-points) on 16 vCPUs.", "r²SCAN single point (7 atoms, 784 k-points): 18 s on 16 vCPUs (Intel Xeon).", "Together these used 17 vCPU-minutes."]}}